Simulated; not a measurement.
{"formula": "Sb2TeSe2", "space_group": "R3m", "property": "effective masses", "method": {"name": "HSE06 with spin–orbit coupling and without phonons, as the bare bands' conductivity masses, averaged over each edge's carriers at 300 K", "program": "dft"}, "notes": ["Coordinates of k are in the reciprocal axes of the conventional cell.", "The remaining notes are on the crystal's structure and ground state.", "The ground state's two gaps alone don't show whether spin–orbit coupling has inverted the bands.", "Without spin–orbit coupling, a narrow gap in r²SCAN+rVV10 of a compound of Sb, Te, Hg or Tl can be too wide as well as too narrow.", "With spin–orbit coupling a gap in r²SCAN+rVV10 is usually too narrow, unless the bands are inverted, so it needn't be nearer the real one than the gap without."], "caution": "Some of these results are doubtful; see the notes after them.", "values": {"electron_mass_mₑ": 0.19, "electron_mass_in_the_lightest_direction_mₑ": 0.15, "electron_mass_in_the_heaviest_direction_mₑ": 0.39, "electron_density_of_states_mass_mₑ": 0.3, "effective_density_of_conduction_states_at_300_K_per_cm3": 4.1e+18, "hole_mass_mₑ": 0.23, "hole_mass_in_the_lightest_direction_mₑ": 0.21, "hole_mass_in_the_heaviest_direction_mₑ": 0.29, "hole_density_of_states_mass_mₑ": 0.32, "effective_density_of_valence_states_at_300_K_per_cm3": 4.5e+18}, "structure": {"cell": {"a": 4.116, "c": 29.681}, "sites": [["Sb", "3a", 0, 0, 0], ["Sb", "3a", 0, 0, 0.2097], ["Te", "3a", 0, 0, 0.3928], ["Se", "3a", 0, 0, 0.6041], ["Se", "3a", 0, 0, 0.8258]], "relaxed_in": "r²SCAN+rVV10", "starting_structure": "a calculated one from the Materials Project"}, "ground_state": {"method": "r²SCAN+rVV10", "program": "dft", "energy_above_hull_meV_per_atom": 9, "magnetic_order": "none"}, "notes_on_the_results": {"notes": ["Electrons at 300 K, from the DFT code's levels in HSE06, with spin–orbit coupling. The sums are on a k-mesh of 34,992 points, which is filled where there are carriers. HSE06's levels were found at 50 distinct points, and give a gap of 0.32 eV. The electrons lie in one valley at Γ.", "Over all their valleys, the conductivity mass is 0.15 mₑ in the ab plane and 0.39 along c, with a harmonic mean of 0.19. The density-of-states mass is 0.30 mₑ, and so the complexity factor is 1.9, which is that mass over the conductivity mass's harmonic mean in all three directions, both unrounded, to the power 3/2. Among the calculated states within 0.1 eV of the edge, the next band lies at least 0.44 eV higher at the same wavevector.", "The edge itself lies off its valley's centre, 0.11 eV nearer the gap, where the first two levels part. The distance to the next band is taken from their mean.", "The least direct gap is only 0.32 eV. Light masses often go nearly as that gap, and then share HSE06's error in it. Their mean at 300 K can be well above the mass at the edge itself.", "Holes at 300 K, from the DFT code's levels in HSE06, with spin–orbit coupling. The sums are on a k-mesh of 31,752 points, which is filled where there are carriers. HSE06's levels were found at 148 distinct points, and give a gap of 0.32 eV. The holes lie in one valley at Γ. Another maximum is 0.14 eV further from the gap, in six valleys near k = (0.26, 0, 1).", "Over all their valleys, the conductivity mass is 0.21 mₑ in the ab plane and 0.29 along c, with a harmonic mean of 0.23. The density-of-states mass is 0.32 mₑ, and so the complexity factor is 1.7, which is that mass over the conductivity mass's harmonic mean in all three directions, both unrounded, to the power 3/2. Among the calculated states within 0.1 eV of the edge and the valleys within 0.2 eV, the next band lies at least 1.03 eV lower at the same wavevector.", "HSE06 can misplace one valley against another by 0.1 eV. The assured values, the least that are left with any one moved that far, though none beyond 0.2 eV is moved towards the edge, are 0.31 mₑ for the density-of-states mass and 1.6 for the complexity factor. With such a move either way, of the farther valleys too, or with none, the conductivity mass is estimated at 0.21 to 0.23 mₑ in whichever direction is then lightest, and 0.27 to 0.29 in the heaviest.", "The sums are corrected by the error that their k-mesh leaves in r²SCAN, which changes the mean mass by 4%.", "The edge itself lies off its valley's centre, 0.05 eV nearer the gap, where the first two levels part. The distance to the next band is taken from their mean.", "The remaining notes are on the crystal's structure and ground state.", "Learned potentials relaxed some other structures of this formula and put them higher, and DFT didn't calculate them, so one may still be lower."], "on_the_method": {"known_error": "We have no test on so narrow a gap, and in our tests on 15 crystals without moments and with gaps over 1 eV, HSE06's electron masses were typically 10% from the measured ones, while holes' are less sure."}}, "run_times": {"this_property": ["HSE06 single point with band energies (5 atoms, 121 k-points, bands at 7 k-points): 1.9 min on 16 vCPUs (AMD EPYC).", "r²SCAN single point with band energies, 2 runs (5 atoms, 49 k-points, bands at 80 k-points): 10 to 12 s each on 4 vCPUs (AMD EPYC).", "r²SCAN+SOC single point with band energies, 29 runs (5 atoms, 49 k-points): from 11 s (bands at 49 k-points) to 49 s (bands at 78 k-points) on 16 vCPUs, summing to 9.4 min.", "r²SCAN+SOC single point with band energies, 19 runs (5 atoms, 49 k-points): from 12 s (bands at 1 k-point) to 54 s (bands at 35 k-points) on 4 vCPUs (AMD EPYC), summing to 7.7 min.", "HSE06+SOC single point with band energies, 14 runs (5 atoms, 50 k-points): from 68 s (bands at 2 k-points) to 9.6 min (bands at 22 k-points) on 16 vCPUs, summing to 68 min.", "Together these used 22 vCPU-hours."]}}